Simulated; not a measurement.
{"material": "amorphous Hf₆₂Al₃₈ oxide", "nominal_atomic_percent": {"Al": 13.52, "Hf": 22.06, "O": 64.41}, "how_its_cells_were_made": "The learned potential PET-MAD-S 1.6 cooled 6 melts of about 103 atoms (starting temperature 3900 to 4400 K) at 87 to 97 K/ps, with its pressure corrected to DFT's, to 45% of their starting temperature, and then to 300 K in a few ps. VASP, in r²SCAN+rVV10 without spin, then relaxed each glass's atoms and volume at 0 K. Springs kept the hot anions from pairing. So fast a quench leaves more disorder than a real glass has, and the composition may really crystallise or unmix.", "cell": "Number 2 of 6. One cell's values scatter about the glass's.", "atoms_in_the_cell": {"Al": 14, "Hf": 23, "O": 67}, "structure": {"method": "A learned potential's quench, last relaxed in r²SCAN+rVV10 by our DFT code.", "cubic_cell_side_angstrom": 10.68, "positions_angstrom": {"Al": [[6.05, 1.32, 0.98], [3.8, 10.03, 0.08], [6.44, 10.29, 3.23], [0.88, 10.5, 2.15], [8.11, 9.66, 9.86], [5.84, 2.53, 6.12], [0.97, 0.63, 4.94], [2.22, 0.02, 8.29], [8.44, 4.53, 9.3], [5.61, 8.82, 8.27], [7.55, 0.96, 8.36], [9.81, 6.06, 7.32], [9.22, 7.36, 10.24], [8.27, 4.89, 5.44]], "Hf": [[4.39, 10.55, 5.79], [10.32, 2.47, 7.24], [2.81, 3.64, 5.86], [3.29, 8.59, 3.34], [7.04, 7.75, 5.86], [5.92, 8.0, 1.23], [6.15, 4.9, 0.51], [3.66, 1.54, 3.25], [8.75, 5.32, 2.34], [0.13, 3.18, 3.77], [3.21, 7.1, 9.92], [1.99, 1.68, 0.37], [2.22, 7.23, 6.74], [7.73, 2.43, 3.34], [5.38, 5.72, 7.75], [4.76, 2.68, 9.11], [5.72, 5.61, 3.69], [1.95, 4.34, 9.45], [2.86, 4.68, 2.58], [1.09, 6.98, 1.61], [8.39, 0.01, 5.34], [10.4, 9.39, 7.42], [9.41, 2.2, 0.32]], "O": [[2.64, 0.27, 1.88], [8.82, 0.95, 7.18], [6.42, 0.83, 5.63], [6.81, 10.05, 8.73], [0.67, 3.2, 10.67], [6.96, 3.63, 5.22], [9.4, 6.02, 9.07], [2.62, 6.73, 2.96], [10.47, 10.21, 5.51], [2.6, 0.17, 4.63], [4.34, 8.94, 9.47], [9.62, 8.84, 9.29], [4.08, 4.56, 4.29], [9.48, 4.68, 4.18], [7.2, 9.14, 4.39], [6.98, 4.19, 2.59], [4.29, 2.01, 5.2], [3.67, 0.6, 7.5], [0.74, 4.9, 2.57], [7.07, 6.4, 1.69], [5.22, 6.67, 10.52], [3.9, 7.05, 7.89], [3.15, 2.78, 1.62], [4.62, 3.7, 7.03], [2.83, 2.43, 9.42], [5.78, 2.96, 0.11], [7.71, 1.81, 1.29], [8.5, 9.03, 6.61], [8.48, 0.69, 9.88], [5.48, 9.08, 6.54], [0.97, 2.27, 5.66], [6.33, 10.04, 1.46], [9.79, 6.78, 1.16], [5.19, 7.56, 3.17], [2.23, 3.1, 3.86], [3.14, 8.38, 5.32], [2.35, 5.58, 0.55], [6.53, 7.36, 8.02], [0.48, 1.08, 3.32], [0.6, 0.68, 7.94], [8.27, 6.28, 6.55], [5.65, 1.64, 2.74], [1.39, 3.58, 7.68], [7.71, 8.21, 0.05], [9.22, 2.99, 9.03], [0.13, 0.74, 0.81], [7.64, 6.21, 4.18], [1.77, 9.1, 7.66], [1.76, 6.18, 8.67], [1.16, 8.85, 2.64], [9.6, 4.34, 6.78], [3.92, 8.68, 1.24], [4.05, 4.67, 9.32], [4.75, 0.83, 10.54], [1.6, 7.98, 0.02], [6.72, 4.73, 9.0], [4.71, 10.21, 3.7], [4.72, 5.09, 1.89], [9.46, 3.1, 2.27], [8.34, 4.47, 0.38], [8.0, 0.45, 3.38], [0.12, 7.4, 6.84], [2.31, 10.61, 10.02], [5.63, 6.16, 5.8], [6.32, 2.09, 7.9], [2.12, 5.45, 5.84], [9.2, 2.12, 4.85]]}}, "density": {"method": "The volume that VASP's r²SCAN+rVV10 gave after the learned potential's quench.", "known_error": "It was 4% from the measured density (root mean square) in 45 oxide glasses and dense films.", "g_per_cm3": 7.57}, "thermal_conductivity": {"method": "Calculated by the harmonic theory of Allen and Feldman, in r²SCAN+rVV10 without spin, by our plane-wave PAW DFT code. That relaxed the cell's atoms again at its volume, to 0.003 eV/Å, and found its force constants by perturbation theory, at 500 eV and Γ. They were interpolated to 4×4×4 wavevectors, with the long-ranged forces of the Born charges. A mode's diffusivity sums its couplings to the others by the heat flux, and we gave that sum's delta function a Gaussian's standard deviation of 1.2 meV, which is four spacings of the lower half of the modes. The modes have Bose–Einstein statistics, and the structure is frozen at every temperature. Anharmonicity, the long free paths of sound waves, any electrons' heat and a film's interfaces are left out.", "known_error": "It usually reads low, and it failed its check on films. For about 55 bulk oxide glasses at room temperature, it gave a median 0.8 of the measured value, and 0.65 to 1.1 for eight in ten. About a quarter of those were measured as diffusivities, which we multiplied by our own heat capacities. For 19 oxide and nitride films the median was 0.8 too, but that range was 0.5 to 1.6, and it predicted the changes between one laboratory's films no better than assuming none. In–Zn and In–Ga–Zn oxides read 0.45 to 0.75, and no oxide of Hf or Zr could be checked. Other temperatures are nearly unchecked, and the cold values can be much lower still, as Si₃N₄'s was at 100 K.", "cautions": ["Some of these results are doubtful; see the notes after them."], "at_300_k_w_per_m_k": 0.899, "along_x_y_and_z_at_300_k_w_per_m_k": [0.855, 0.938, 0.904], "by_temperature_w_per_m_k": {"100 K": 0.4, "150 K": 0.576, "200 K": 0.716, "250 K": 0.822, "300 K": 0.899, "400 K": 0.999, "500 K": 1.06, "600 K": 1.09}, "notes_on_the_results": {"cautions": ["In this cell, some interpolated modes away from Γ are imaginary, and are left out."]}}, "dielectric_response": {"method": "Perturbation theory in r²SCAN+rVV10 by our DFT code, on a shifted 2×2×2 mesh, with the ions' part from the harmonic modes at Γ. One soft mode can dominate that part in a cell.", "known_error": "These weren't themselves checked against measurements. In 356 oxide cells both constants were a median 2% above those of a method in VASP, whose static constant erred by about 25% against measured oxides. That one was 1.6 to 1.8 times too high for five of nine films with much La or Zr, and only 0.4 to 0.6 of the four highest measured constants, those of Nb₂O₅, SrTa₂O₆, LaLuO₃ and a bismuth borate.", "electronic_dielectric_constant": 3.89, "static_dielectric_constant": 19.8, "mean_born_charges_e": {"Al": 2.95, "Hf": 4.82, "O": -2.27}}, "run_times": ["r²SCAN+rVV10 relaxation, perturbation theory with a field and Allen–Feldman sums in our DFT code (104 atoms): 732 s on 16 vCPUs (AMD EPYC)."]}